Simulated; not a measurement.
{"formula": "TiNbMnCo", "space_group": "F-43m", "property": "magnetic ground state among collinear orders", "method": {"name": "r²SCAN", "program": "dft", "known_error": "On metals of V to Ni other than oxides and halides in our tests, it told rightly whether a magnet has a net moment or is an antiferromagnet in 82 of 96, made strong magnets' net moments 14% too large on average, and gave moments to 13 of 22 that have no magnetic order. Its competing phases and elements may have used any of our builds. Put on one zero, their energies agreed within 0.13 meV per atom in nine of ten, but about one magnetic run in fifty ended in another state."}, "notes": ["The moments are spins alone, and a site's is that within a sphere whose radius is about 0.4 of its atom's shortest bond.", "The polarisation is averaged over about 0.1 eV.", "Moments that are too large can reverse the polarisation's sign, as they do in iron.", "r²SCAN puts the magnetic metals Cr, Fe and Co too low in energy beside many of their compounds, so one that has been made can seem unstable, most of all where that element is among its competing phases.", "In our tests r²SCAN made most magnetic metals' net moments too large, a few by over half. A weak moment can be several times too large, and even a large one may not be real."], "caution": "Some of these results are doubtful; see the notes after them.", "structure": {"cell": {"a": 6.036}, "sites": [["Ti", "4a", 0, 0, 0], ["Nb", "4b", 0.5, 0.5, 0.5], ["Mn", "4c", 0.25, 0.25, 0.25], ["Co", "4d", 0.75, 0.75, 0.75]], "relaxed_in": "r²SCAN", "starting_structure": "a calculated one from the Alexandria database"}, "values": {"magnetic_order": "ferromagnetic", "kind_of_order_is_decided_in_this_method": true, "net_moment_μB_per_formula_unit": 1.12, "magnetisation_T": 0.24, "site_moments_μB": {"Ti": -0.13, "Nb": -0.05, "Mn": 0.18, "Co": 1.39}, "spin_polarisation_at_fermi_level_percent": 64, "list_of_orders": [{"order": "parallel spins", "energy_meV_per_magnetic_atom": 0}, {"order": "spins opposed in 2/3 of the Co–Co pairs at 4.27 Å and none at 6.04 Å", "energy_meV_per_magnetic_atom": 29}, {"order": "spins opposed in 1/3 of the Co–Co pairs at 4.27 Å and 1/3 at 6.04 Å", "energy_meV_per_magnetic_atom": 33}, {"order": "spins opposed in 2/3 of the Co–Co pairs at 4.27 Å and 1/3 at 6.04 Å", "energy_meV_per_magnetic_atom": 48}]}, "ground_state": {"method": "r²SCAN", "program": "dft", "energy_above_hull_meV_per_atom": 75}, "notes_on_the_results": {"notes": ["By their coarse meshes of k-points, the list's energies can be several meV off.", "This is the lowest state found from 11 collinear starts. The list's distances and energies, per Co, are from rougher runs with fewer k-points, on the structure relaxed from parallel spins. With the full k-points, and relaxed only where that promised a gain, the best other state lies 32 meV per Co higher. The list leaves out further states, from +53 up."]}}